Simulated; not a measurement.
{"formula": "C18H12CuIN6S2", "space_group": "P-1", "property": "refractive index and optical absorption", "method": {"name": "r²SCAN+rVV10 by independent particles, moved to HSE06's gap, without excitons, local fields, phonons or spin–orbit coupling", "program": "dft", "known_error": "In our tests on 54 crystals with direct gaps over 1.2 eV, it missed the refractive index measured below the gap by 3% on average, while Abbe numbers were about a quarter too high, and absorption near the edge was often only half the measured."}, "notes": ["The onsets share the error of HSE06's gap. In our tests on 80 compounds of Cu or Ag, HSE06 missed the measured gap by 0.35 eV on average, and was usually too narrow.", "Coordinates of k are in the reciprocal axes of the conventional cell.", "The remaining notes are on the crystal's structure and ground state.", "r²SCAN binds monovalent Cu in halides too weakly against divalent Cu and the metal, by 0.3 to 0.5 eV for each Cu atom in our tests against measurement. So it makes the real CuCl, CuBr and CuI unstable, and halides with less Cu too stable.", "r²SCAN+rVV10 puts Cu's and Ag's filled d levels too high, so such a compound's gap is typically 0.6 to 1.1 eV too narrow, and can close."], "caution": "Some of these results are doubtful; see the notes after them.", "values": {"refractive_index_at_long_wavelengths": 1.91, "electronic_permittivity": 3.66, "refractive_index_at_589_nm": 2.01, "refractive_index_at_589_nm_by_polarisation": {"at 46° from c": 1.83, "at 9° from a": 1.93, "at 35° from b": 2.24}, "birefringence_at_long_wavelengths": 0.355, "birefringence_at_589_nm": 0.409, "abbe_number": null, "onset_of_direct_absorption_at_1_per_μm_eV": 2.02, "onset_above_band_gap_eV": 0.02, "onset_of_direct_absorption_at_10_per_μm_eV": 4.35, "direct_absorption_at_589_nm_per_μm": 1.4, "efficiency_of_an_ideal_solar_cell_0.5_μm_thick_by_direct_absorption_percent": 17.6}, "structure": {"cell": {"a": 8.398, "b": 10.652, "c": 11.77, "alpha": 99.32, "beta": 107.79, "gamma": 96.82}, "sites": [["Cu", "2i", 0.1124, 0.074, 0.0987], ["C", "2i", 0.051, 0.3199, 0.2124], ["C", "2i", 0.0588, 0.6837, 0.5091], ["C", "2i", 0.0581, 0.4522, 0.2405], ["C", "2i", 0.1016, 0.7653, 0.4384], ["C", "2i", 0.1297, 0.5301, 0.1788], ["C", "2i", 0.1847, 0.339, 0.0708], ["C", "2i", 0.1944, 0.4727, 0.0913], ["C", "2i", 0.2245, 0.9216, 0.2847], ["C", "2i", 0.2686, 0.7793, 0.4366], ["C", "2i", 0.2703, 0.5465, 0.0195], ["C", "2i", 0.3228, 0.639, 0.5645], ["C", "2i", 0.3208, 0.6805, 0.051], ["C", "2i", 0.3334, 0.8642, 0.3673], ["C", "2i", 0.3564, 0.5455, 0.8546], ["C", "2i", 0.3895, 0.7388, 0.9754], ["C", "2i", 0.4449, 0.0276, 0.2391], ["C", "2i", 0.4378, 0.0268, 0.6816], ["C", "2i", 0.4931, 0.1098, 0.6168], ["N", "2i", 0.1142, 0.2634, 0.1292], ["N", "2i", 0.1685, 0.6197, 0.5737], ["N", "2i", 0.2773, 0.0013, 0.2209], ["N", "2i", 0.2906, 0.4783, 0.9201], ["N", "2i", 0.3793, 0.7148, 0.5004], ["N", "2i", 0.4067, 0.672, 0.8746], ["H", "2i", -0.0102, 0.2551, 0.2549], ["H", "2i", 0.002, 0.4914, 0.307], ["H", "2i", 0.008, 0.815, 0.3875], ["H", "2i", 0.0691, 0.3323, 0.4864], ["H", "2i", 0.088, 0.9031, 0.2653], ["H", "2i", 0.1296, 0.6332, 0.1955], ["H", "2i", 0.2346, 0.2912, 0.0042], ["H", "2i", 0.3102, 0.738, 0.1321], ["H", "2i", 0.3048, 0.0034, 0.6722], ["H", "2i", 0.4318, 0.8425, 0.9955], ["H", "2i", 0.406, 0.1538, 0.5535], ["H", "2i", 0.4843, 0.0941, 0.1879], ["S", "2i", 0.3675, 0.4424, 0.7228], ["S", "2i", 0.4843, 0.5615, 0.6441], ["I", "2i", 0.1903, 0.022, 0.8961]], "relaxed_in": "r²SCAN+rVV10", "starting_structure": "a measured one from the Crystallography Open Database"}, "ground_state": {"method": "r²SCAN+rVV10", "program": "dft", "energy_above_hull_meV_per_atom": 252, "magnetic_order": "none"}, "notes_on_the_results": {"notes": ["Every transition is moved up by 1.03 eV, which makes the least direct gap 2.02 eV, as in HSE06. The band gap in HSE06 is 2.00 eV, and without phonons nothing is absorbed between the two.", "The transition across r²SCAN+rVV10's least direct gap, at the zone-boundary point k = (0.5, −0.5, 0), is weak: its Kane energy 2|p|²/m is 0.01 eV, as a mean over polarisations. The first transition at that point whose mean Kane energy is 1 eV or more lies 3.01 eV higher.", "Some polarisation reaches 1 per μm at 2.02 eV, and each has done so by 2.22 eV. But they don't all reach it at once until 2.45 eV.", "Up to 9 eV, the mean ε₂, smoothed by 0.1 eV, has 5 peaks, of which the lowest in energy and the most prominent are 0.83 at 3.0 eV, 4.6 at 5.0 eV, 3.1 at 5.8 eV and 2.6 at 8.6 eV.", "Light of 589 nm lies above the direct gap, so the index there is the real part of a complex one, which we haven't tested and which can change fast with the wavelength. The mean index doesn't rise from 656 nm to 486, where it is 2.02 and 1.99, so it has no Abbe number.", "Sunlight (AM1.5G) offers 14.6 mA/cm² above the band gap of 2.00 eV, of which a film 500 nm thick on a mirror, with no reflection at its front, absorbs 11.3. With only the radiative loss of a perfect absorber with that gap, a film's efficiency would be 17.6%. That is as uncertain as the absorption near the edge.", "The shift exceeds the gap that it corrects, so the strength of the absorption near the edge is uncertain. Local fields would lower the index and the absorption most for light polarised perpendicular to its chains. If p, d or f levels of I form a band edge, spin–orbit coupling mixes them, which can brighten a weak or forbidden transition, though not one that parity forbids, and can shrink the spread between polarisations.", "Spin–orbit coupling, which is left out, narrows the least direct gap by 0.05 eV, and may move the onsets by as much."]}, "run_times": {"this_property": ["HSE06 single point with band energies (80 atoms, 6 k-points, bands at 6 k-points): 42 s on 32 vCPUs (AMD EPYC).", "r²SCAN+rVV10 single point with independent-particle optics (80 atoms, 45 k-points, 379 bands, k·p interpolation between the k-points): 2.5 min on 16 vCPUs (AMD EPYC).", "r²SCAN+rVV10 single point with independent-particle optics (80 atoms, 45 k-points, 1 k-point for the optics, 99 empty bands): 1.8 min on 16 vCPUs (AMD EPYC).", "Together these used 91 vCPU-minutes."]}}